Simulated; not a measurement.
{"formula": "Gd5Si3", "space_group": "P6_3/mcm", "property": "relaxed structure and ground state", "method": {"name": "r²SCANh", "program": "dft", "in_general": "The crystal is relaxed with density functional theory in a plane-wave PAW code, using r²SCANh, a hybrid of r²SCAN with a tenth of exact exchange, with spin. DFT starts from a learned potential's guess (PET-MAD or PET-OMat) where that lies near the starting structure, and from the starting structure too where the guess goes far. A few collinear magnetic orders are tried wherever a moment survives, and the relaxation keeps the starting symmetry unless such an order lowers it. All this is at 0 K, for perfectly ordered crystals, without zero-point energy, spin–orbit coupling, a Hubbard U or long-range dispersion forces. Here r²SCAN relaxes each crystal first and searches its magnetic orders. r²SCANh then relaxes it again on a coarser k-mesh, and its energy is corrected to the usual mesh by the change that r²SCAN shows between the two. That leaves an error of about 2 meV per atom in an insulator, and up to 20 in a metal. Where both functionals give a crystal no moments and a gap of over 0.15 eV, and r²SCAN shows that the coarser mesh displaces its structure, that is corrected in the same way."}, "notes": ["r²SCANh began from r²SCAN's result, and ran on a coarser k-mesh. Its energy is corrected to the usual mesh by the change that r²SCAN shows between the two, which in a metal leaves it uncertain by 5 to 20 meV per atom."], "structure": {"cell": {"a": 8.622, "c": 6.371}, "sites": [["Gd", "4d", "1/3", "2/3", 0], ["Gd", "6g", 0.2611, 0, 0.25], ["Si", "6g", 0.6173, 0, 0.25]], "relaxed_in": "r²SCANh", "starting_structure": "a measured one from the Crystallography Open Database", "before_relaxation": {"space_group": "P6_3/mcm", "cell": {"a": 8.513, "c": 6.421}, "sites": [["Gd", "4d", "1/3", "2/3", 0], ["Gd", "6g", 0.2424, 0, 0.25], ["Si", "6g", 0.6044, 0, 0.25]]}}, "values": {"volume_Å3_per_atom": 25.63, "density_g_per_cm3": 7.05, "formation_energy_eV_per_atom": -0.734, "band_gap_eV": 0.0, "magnetic_order": "ferromagnetic", "net_spin_moment_μB_per_formula_unit": 38.01, "largest_atomic_spin_moment_μB": 7.34}, "measured": ["Measured at an unlisted temperature: a = 8.513 Å and c = 6.421 Å (Journal of Solid State Chemistry 177, 415, 2004; COD 1533596). The relaxed volume is 1.8% larger. In the measured cell, the relaxed fractional coordinates put every atom within 0.16 Å of its measured place."], "notes_on_the_results": {"notes": ["Relaxed Gd₅Si₃: space group P6_3/mcm, 16 atoms in the primitive cell, 25.63 Å³ per atom, 7.05 g/cm³", "Neighbours: Gd1 has 6 Si at 3.12 Å and 8 Gd (2 at 3.19 and 6 at 3.60 Å). Gd2 has 5 Si (2 at 2.92, 1 at 3.07 and 2 at 3.35 Å) and 4 Gd at 3.60 Å. Si has 9 Gd at 2.92 to 3.35 Å. The shortest Si–Si distance is 3.77 Å.", "Formation energy: −0.734 eV per atom, from ferromagnetic hcp Gd (space group P6_3/mmc) and Si (space group Fd-3m).", "Magnetism: ferromagnetic, with a net moment of 38.01 μB per formula unit (μ₀M = 2.160 T). The moments within atomic spheres, whose radii are about 0.4 of each atom's shortest bond and so grow with it, are Gd1 7.34, Gd2 7.25, Si −0.21 μB. r²SCAN searched the magnetic orders from ten collinear starts, and its best with opposed spins was then relaxed in r²SCANh too. In r²SCANh that lies 35 meV per Gd above parallel spins, give or take 32 on these k-meshes. In r²SCAN itself, the best order with opposed spins lies 34 meV per Gd above parallel spins.", "r²SCAN had relaxed the crystal to 25.56 Å³ per atom.", "Band gap (r²SCANh): none, so it is a metal."]}, "run_times": {"this_calculation": ["r²SCAN single point, 5 runs (spin-polarised): from 13 s (16 atoms, 16 k-points) to 26 s (16 atoms, 96 k-points, light settings) on 4 vCPUs (AMD EPYC), summing to 99 s.", "r²SCAN single point, 12 runs (spin-polarised): from 16 s (16 atoms, 96 k-points, light settings) to 95 s (32 atoms, 144 k-points) on 16 vCPUs, summing to 7.7 min.", "r²SCAN relaxation, 2 runs (spin-polarised, 6 steps): 38 s (16 atoms, 150 k-points) and 77 s (32 atoms, 75 k-points) on 16 vCPUs.", "r²SCANh single point, 2 runs (16 atoms, 16 k-points, spin-polarised): 2.3 to 4.5 min each on 16 vCPUs.", "r²SCANh single point, 2 runs (32 atoms, 2×2×2 k-mesh, spin-polarised): 4.9 to 5.7 min each on 32 vCPUs (AMD EPYC).", "PBEsol+U single point, 4 runs (spin-polarised): from 9 s (16 atoms, 12 k-points) to 18 s (32 atoms, 3 k-points) on 4 vCPUs (AMD EPYC), summing to 53 s.", "PBEsol+U search for the lowest filling of the orbitals, 2 runs (spin-polarised, light settings): 15 s (16 atoms, 12 k-points) and 33 s (32 atoms, 3 k-points) on 4 vCPUs (AMD EPYC).", "r²SCANh relaxation (16 atoms, 16 k-points, spin-polarised, 4 steps): 8.1 min on 16 vCPUs (AMD EPYC).", "r²SCANh relaxation (32 atoms, 2×2×2 k-mesh, spin-polarised, 4 steps): 16 min on 32 vCPUs (AMD EPYC).", "Together these used 21 vCPU-hours."]}}